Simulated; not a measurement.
{"formula": "ScPaCl6", "space_group": "C2/m", "property": "altermagnetism and spin splitting", "method": {"name": "r²SCAN+rVV10", "program": "dft", "known_error": "Its classing of a given order agreed with a second analysis for all 137 antiferromagnets in our tests, so it is as sure as the calculated order and structure."}, "notes": ["In the calculated order, spins are opposed in all of the Pa–Pa pairs at 6.39 Å and in none at 6.45 Å. The real crystal's pattern can be another.", "The values leave out spin–orbit coupling.", "The remaining notes are on the crystal's structure and ground state.", "Few compounds of Pa have been made, so a missing competing phase is likelier than usual.", "A partly filled 5f shell has several states in r²SCAN, and a calculation can end in one that is up to 0.1 eV per atom above the lowest, with another gap and another ranking of the magnetic orders.", "The moments on protactinium are the spins alone, without the orbital moment, which opposes the spin and is usually as large or larger. The real moments on protactinium, and their order, may be quite different, or they may vanish.", "r²SCAN puts the filled 5f levels of protactinium too high and the empty ones too low, so the real gap may be much wider than r²SCAN's, as it was by 1.5 to 2 eV in our tests of three dioxides.", "r²SCAN+rVV10 can choose the wrong magnetic order, or give one to a crystal that really has none."], "structure": {"cell": {"a": 6.478, "b": 11.006, "c": 6.453, "beta": 108.27}, "sites": [["Sc", "2a", 0, 0, 0], ["Pa", "2d", 0, 0.5, 0.5], ["Cl", "4i", 0.2487, 0, 0.7639], ["Cl", "8j", 0.2294, 0.1637, 0.2399]], "relaxed_in": "r²SCAN+rVV10", "starting_structure": "a calculated one from the Alexandria database"}, "values": {"is_altermagnet": false, "largest_spin_moment_within_a_sphere_μB": 1.26}, "ground_state": {"method": "r²SCAN+rVV10", "program": "dft", "energy_above_hull_meV_per_atom": 66, "magnetic_order": "antiferromagnetic"}, "notes_on_the_results": {"notes": ["It isn't an altermagnet, since a translation takes one spin's atoms to the other's, which makes the two spins' bands the same at every k-point. None of the orders that were searched is one."]}}